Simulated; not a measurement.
{"formula": "C6H6Br2", "space_group": "P3_221", "property": "refractive index and optical absorption", "method": {"name": "r²SCAN+rVV10 by independent particles, moved to HSE06's gap, without excitons, local fields, phonons or spin–orbit coupling", "program": "dft", "known_error": "In our tests on three crystals of molecules or rare-gas atoms the refractive index was 6 to 9% too high, partly because their relaxed cells are denser than the measured ones."}, "notes": ["Local fields, which are strong in a molecule or a molecular ion, would lower the index most along its bonds, and can halve the birefringence.", "The onsets rest on HSE06's gap, which is too narrow in such crystals, and leave out excitons, which lower a real edge and so take back much of that error, or reverse it. In our two tests, that gap lay 0.3 and 0.4 eV above the measured edge of absorption.", "Coordinates of k are in the reciprocal axes of the conventional cell.", "The remaining notes are on the crystal's structure and ground state.", "In a crystal of molecules, the gap in r²SCAN+rVV10 was typically 35 to 45% narrower than by G₀W₀ in our tests."], "structure": {"cell": {"a": 8.515, "c": 8.484}, "sites": [["C", "3a", 0.1195, 0, "2/3"], ["C", "3a", 0.4472, 0, "2/3"], ["C", "6c", 0.1217, 0.8414, 0.6334], ["C", "6c", 0.159, 0.4446, 0.2987], ["H", "3a", -0.0078, 0, "2/3"], ["H", "3a", 0.5745, 0, "2/3"], ["H", "6c", -0.004, 0.7172, 0.609], ["H", "6c", 0.2835, 0.5703, 0.2745], ["Br", "6c", 0.0453, 0.3904, 0.9669]], "relaxed_in": "r²SCAN+rVV10", "starting_structure": "a measured one from the Crystallography Open Database"}, "values": {"refractive_index_at_long_wavelengths": 1.96, "electronic_permittivity": 3.91, "refractive_index_at_589_nm": 2.11, "refractive_index_at_589_nm_by_polarisation": {"across c": 1.84, "along c": 2.65}, "birefringence_at_long_wavelengths": 0.524, "birefringence_at_589_nm": 0.814, "abbe_number": 6.6, "onset_of_direct_absorption_at_1_per_μm_eV": 3.02, "onset_above_band_gap_eV": 0.07, "onset_of_direct_absorption_at_10_per_μm_eV": 3.05, "direct_absorption_at_589_nm_per_μm": 0, "efficiency_of_an_ideal_solar_cell_0.5_μm_thick_by_direct_absorption_percent": 4.2}, "ground_state": {"method": "r²SCAN+rVV10", "program": "dft", "energy_above_hull_meV_per_atom": 150, "magnetic_order": "none"}, "notes_on_the_results": {"notes": ["Every transition is moved up by 0.77 eV, which makes the least direct gap 3.02 eV, as in HSE06. The band gap in HSE06 is 2.96 eV, and without phonons nothing is absorbed between the two.", "The transition across r²SCAN+rVV10's least direct gap, at a point near k = (0, 0, 0.4), is weak: its Kane energy 2|p|²/m is 0.79 eV, as a mean over polarisations (0.04 across c and 2.3 along c). That is summed over the 2 transitions within about 0.03 eV of the lowest. The first transition at that point whose mean Kane energy is 1 eV or more lies 2.64 eV higher. But absorption is strong just above that gap, so the transition across the least direct gap doesn't describe the edge.", "Up to 10 eV, the mean ε₂, smoothed by 0.1 eV, has 5 peaks, of which the lowest in energy and the most prominent are 7.4 at 3.4 eV, 5.8 at 5.9 eV, 5.3 at 6.5 eV and 2.0 at 7.9 eV.", "The mean indices, the absorption, its onsets and the efficiency are from n and k averaged over the three principal polarisations, whose permittivities are the eigenvalues of the complex tensor. The electronic permittivity is the mean of those eigenvalues in the static limit, and so needn't be the mean index squared.", "Sunlight (AM1.5G) offers 2.1 mA/cm² above the band gap of 2.96 eV, of which a film 500 nm thick on a mirror, with no reflection at its front, absorbs 1.7 by direct transitions. With only the radiative loss of a perfect absorber with that gap, a film's efficiency would be 4.2%.", "At photon energies where a polarisation has a negative ε₁ and an ε₂ under 0.05, it reflects light and hardly absorbs it, so its k counts as zero in the absorption, the onsets and the efficiency.", "The remaining notes are on the crystal's structure and ground state.", "Its volume ends 7% smaller than in the measured structure from which it began. The calculation leaves out thermal and zero-point expansion."]}, "run_times": {"this_property": ["HSE06 single point with band energies (42 atoms, 18 k-points, bands at 3 k-points): 30 s on 16 vCPUs (AMD EPYC).", "r²SCAN+rVV10 single point with independent-particle optics (42 atoms, 48 k-points, 184 bands, k·p interpolation between the k-points): 45 s on 16 vCPUs (Intel Xeon).", "r²SCAN+rVV10 single point with independent-particle optics (42 atoms, 48 k-points, 1 k-point for the optics, 58 empty bands): 32 s on 16 vCPUs (Intel Xeon).", "Together these used 29 vCPU-minutes."]}}